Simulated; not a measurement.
{"step": "Ir(MeCp)(chd)* → Ir(cyclo[CH2CHCHCHCHCH])(MeCp)* + H*", "covered_by": "CO*, 14 in the cell, or 7.7 a nm²", "abbreviations": {"MeCp": "methylcyclopentadienyl, C6H7", "chd": "1,3-cyclohexadiene, C6H8"}, "face": "Ir(211)", "about": "Part of a network of reactions for the thermal atomic layer deposition of Ir on itself. The slab was cut from the crystal at rev-vdW-DF2's lattice (a = 3.859 Å), and is 8.5 Å thick, with its lowest 50% of atoms held. It has (111) terraces three atoms wide, between (100) steps. In rev-vdW-DF2's tests of this slab with Cl, CO and an adatom, a finer k-mesh than the energies' moved an energy of adsorption by up to 0.008 eV (0.4%), a wider cell (where the site was the same) by 0.009 eV (0.5%), and more held layers by 0.02 eV (1.2%), where the percentages are of those energies' mean size.", "method": "Plane-wave PAW DFT in our DFT code. rev-vdW-DF2 made the structures and vibrations, from starts that learned potentials proposed, and r²SCAN+rVV10, optB88-vdW and RPBE are single points on those structures. optB88-vdW is close kin to rev-vdW-DF2, so their agreement shows little. RPBE has no dispersion, so it binds large fragments too weakly, to the slab and to each other. A star marks what is adsorbed. Energies are electronic, with no zero-point energy unless they say so. PET-MAD ran with D3 dispersion. The slab is Ir120, with its lowest 60 atoms held, in a cell of 1.82 nm² by 27.5 Å, with a dipole correction. Its k-mesh is 2×2 shifted for structures and 2×2 shifted for energies, which are extrapolated from a Gaussian smearing of 0.2 eV. Each energy had a search for lower electronic states. rev-vdW-DF2's also tested for a magnet, and the other methods have spin only where it found one. In a bond or a structure the slab's atoms are marked (s) and the layer's (l), and z is from the slab's highest atom under the layer alone. Atoms count as bonded within 1.22 times the sum of their covalent radii plus 0.1 Å, and hollows of different stacking aren't told apart. Wavenumbers are with the slab held still, so by the reduced mass the stretch of a bond to one of its atoms is too low, by up to about half where that atom is much the lighter. The layer is held still too, so the stretch of a heavy atom's bond to one of its light atoms can be several times too low. The layer's copies are spectators, and whatever the equation names is added to them. Every structure has that same count, which stay whole on the slab but are arranged anew, and its energy is taken against the layer alone, as its own search arranged it, which needn't be the lowest way. What is added can squeeze the spectators into the rest of a small cell, which can cost more than on a wide face at this coverage. Only a metal atom that is added, bare or in a complex, may bond to spectators, and not if one of its ligands is their like. Any other bond to one counts as another species, and so as another step. Whether such a layer would form, or last at a process's temperature, isn't tested here. Each reactant and product is at its lowest found, in a cell of its own with the whole layer. But Ir(MeCp)(chd)* was sought by landing the free molecule, so a lower form may lie behind a barrier. A path may pass through such a form, and the values still count from the given one.", "the_layer_alone_in_rev-vdW-DF2": {"copies_by_their_bonds": {"C to 1 Ir": 14}}, "search": "The learned potential PET-MAD began 18 scans and 40 guesses with the bonds half made, tried tops in 64 further arrangements of the spectators, and refined the lowest. DFT tried 2 of its lowest paths, and a lower one may exist. Moves between sites, of the spectators too, are taken to be faster than the step.", "known_errors": ["Against 15 barriers of small molecules on Ru, Rh, Ir and NiAl, derived from measurements (three are those of functionals that match molecular beams, one of them RPBE), the mean absolute error was 0.41 eV (46% of the mean size) in rev-vdW-DF2, 0.50 (55%) in r²SCAN+rVV10, 0.35 (39%) in optB88-vdW and 0.16 (18%) in RPBE. On average rev-vdW-DF2 put the 7 from the gas 0.56 eV (77%) too low, the 5 splittings on the surface 0.29 eV (31%) too low and the 3 recombinations 0.28 eV (22%) too high. In rev-vdW-DF2, 29 differences between them of over 0.2 eV (0.87 on average) were 58% off, and 86% had the right sign. So rev-vdW-DF2 missed our pass mark (0.2 eV and 25%, with differences under 50% off and 85% right in sign). RPBE met it. Trends between faces are barely tested. No measured case had a halogen, a precursor or a large ligand, or was on Mo or a silicide.", "In all 26 whole reactions that were checked against tabulated enthalpies (of metal halides, carbonyls and RuO₄), all four methods put the way from the gaseous precursor to the film too far uphill, by a mean 1.6 to 1.9 eV a molecule (47% to 57% of the mean size). Their spread doesn't show this error, and how it's shared among the steps is unknown.", "That check is of clean faces. Among spectators only two values were checked, water's binding among O on Ru and CO's barrier to burning among O on Rh (with 0.44 of a layer, against the measured 0.5), and the mean absolute error was 0.18 eV (20% of the mean size) in rev-vdW-DF2, 0.33 (37%) in r²SCAN+rVV10, 0.18 (21%) in optB88-vdW and 0.27 (30%) in RPBE. These are too few for a pass.", "A lower arrangement may exist. A fragment that is no step's reactant has seldom had such a start.", "Of 161 random states and tops on covered faces, a search twice as long from another seed found one lower by over 0.1 eV for 29 (18%), by 1.12 eV at most, and only a higher one for 25. It found one for 1 of the 2 that had none.", "In 14 random cases with no spin in the narrower cells, VASP's r²SCAN+rVV10 gave the saddles' heights over their two ends within 0.008 eV of this program's on average (1.0% of their mean size), and 0.04 eV at worst."], "outcome": "The top is a saddle that was converged on DFT's forces, with a negative curvature along its mode. DFT relaxations from its two sides gave the structures before and after it. Those could stop at 0.05 eV/Å, so either may be a shelf and no true minimum.", "top_above_the_reactants_eV": {"covered": {"r²SCAN+rVV10": 0.09, "optB88-vdW": 0.18, "RPBE": 0.21}}, "top_above_the_free_molecule_eV": {"covered": {"rev-vdW-DF2": -1.71, "r²SCAN+rVV10": -2.53, "optB88-vdW": -1.53, "RPBE": 3.6, "range": "6.13 eV, 262% of their mean size (1.00 eV without RPBE)", "signs": "differ, but only by RPBE's"}}, "rates": {"about": "By transition-state theory, at kT/h over the highest in free energy of the top and the two sides, with no tunnelling, diffusion or count of equivalent paths. Where two fragments meet, a constant is per site, and is to be multiplied by both coverages. The adsorbate's atoms vibrate harmonically on a rigid slab, with imaginary modes and those under 50 cm⁻¹ raised to that, which understates the entropy of what is loosely bound. They leave out the layer's own vibrations and the entropy of its arrangements. The products apart have no energy here, so no rise to them is counted.", "°C": [200, 300, 400], "forward": {"rev-vdW-DF2_zero_point_change_to_the_top_eV": -0.12, "rev-vdW-DF2_prefactor_over_the_top_at_300_°C_per_s": "3.8e+12", "log10_rate_constant_per_s": {"rev-vdW-DF2": [12.7, 12.7, 12.7], "r²SCAN+rVV10": [12.8, 12.8, 12.8], "optB88-vdW": [11.9, 12.0, 12.2], "RPBE": [11.5, 11.7, 11.9], "range": [1.3, 1.1, 0.9], "range_without_RPBE": [0.9, 0.8, 0.6]}}, "from_the_gas": {"about": "Of an ideal gas that is trapped at every collision, and then either leaves or takes this step, on 15 sites a nm². It assumes a free way to where the path begins, which may be a ready hole in the layer, so the real chance may be orders of magnitude lower.", "collisions_per_site_and_s_at_10_Pa": [4300.0, 3900.0, 3600.0], "log10_chance_per_collision_if_the_way_in_is_free": {"rev-vdW-DF2": [0.0, 0.0, 0.0], "r²SCAN+rVV10": [0.0, 0.0, 0.0], "optB88-vdW": [0.0, 0.0, 0.0], "RPBE": [-46.3, -39.7, -34.9], "range": [46.3, 39.7, 34.9], "range_without_RPBE": [0.0, 0.0, 0.0]}}}, "in_rev-vdW-DF2": {"apart": {"Ir(MeCp)(chd)*": "Ir to 5 Ir; C to 1 Ir (×7)"}, "along_the_path": {"before": {"eV_against_the_top_on_the_structures_mesh": -0.04, "parting_C24–H25_Å": 1.21, "bonded": "Ir to 5 Ir; C to 1 Ir (×7); H to 1 Ir"}, "top": {"eV_against_the_top_on_the_structures_mesh": 0.0, "parting_C24–H25_Å": 1.43, "bonded": "Ir to 5 Ir; C to 1 Ir (×7); H to 1 Ir"}, "after": {"eV_against_the_top_on_the_structures_mesh": -0.56, "parting_C24–H25_Å": 2.53, "bonded": "Ir to 5 Ir; C to 1 Ir (×7); H to 2 Ir"}}, "at_the_top": {"bonds_to_the_slab_Å": {"Ir1–Ir(s)": [2.6, 2.65, 2.77, 2.78, 2.94], "C6–Ir(s)": [2.36], "C9–Ir(s)": [2.11], "C11–Ir(s)": [2.2], "C13–Ir(s)": [2.21], "C15–Ir(s)": [2.13], "C24–Ir(s)": [2.34], "H25–Ir(s)": [1.7], "C27–Ir(s)": [2.24]}, "own_bonds_Å": {"C2–C6": 1.5, "Ir1–C7": 2.22, "C6–C7": 1.52, "C7–C9": 1.51, "C9–C11": 1.52, "C6–C13": 1.42, "C11–C13": 1.47, "Ir1–C17": 2.33, "C15–C17": 1.46, "Ir1–C19": 2.15, "C17–C19": 1.42, "C19–C21": 1.5, "C21–C24": 1.51, "C15–C27": 1.47, "C24–C27": 1.45}, "bader_charge_e": 0.21, "bader_charges_e": {"Ir1": 0.21, "C2": 0.04, "C6": -0.06, "C7": -0.1, "C9": -0.09, "C11": -0.1, "C13": -0.09, "C15": -0.09, "C17": -0.08, "C19": -0.09, "C21": 0.06, "C24": -0.06, "C27": -0.09}, "work_function_eV": {"the_layer_alone": 6.36, "with_it": 5.34}, "wavenumbers_cm-1": "561i 91 113 127 146 166 178 184 191 219 251 286 289 303 326 346 373 423 429 449 465 512 547 569 595 612 616 628 726 828 833 846 853 874 879 887 909 929 934 937 947 963 982 985 1007 1022 1044 1064 1081 1134 1141 1155 1163 1190 1202 1211 1231 1294 1296 1318 1361 1362 1374 1386 1388 1413 1435 1446 1451 1826 2884 2901 2914 2984 3000 3040 3042 3046 3065 3077 3083 3084 3105 3168", "to_the_nearest_spectators_Å": ["H25–C(l) 2.04", "H26–O(l) 2.26", "H10–C(l) 2.28"], "structure_Å": "Ir1 0.00 0.00 0.80; C2 3.15 0.81 3.12; H3 2.69 1.76 2.86; H4 2.61 0.42 4.00; H5 4.18 0.99 3.44; C6 3.08 -0.26 2.07; C7 1.75 -0.94 1.80; H8 1.36 -1.14 2.81; C9 2.15 -2.28 1.24; H10 1.40 -3.05 1.44; C11 3.58 -2.56 1.68; H12 3.77 -3.38 2.39; C13 4.11 -1.24 2.04; H14 5.05 -1.12 2.58; C15 -2.88 0.57 2.01; H16 -3.65 1.20 2.45; C17 -1.49 0.91 2.34; H18 -1.25 1.95 2.48; C19 -0.59 -0.05 2.87; H20 0.21 0.37 3.49; C21 -1.12 -1.39 3.31; H22 -0.33 -2.15 3.36; H23 -1.52 -1.30 4.35; C24 -2.27 -1.85 2.44; H25 -1.56 -2.56 1.42; H26 -2.75 -2.77 2.80; C27 -3.19 -0.86 1.94; H28 -4.25 -1.12 1.92; Ir(s) -0.48 1.41 -1.53; Ir(s) 0.05 -1.27 -1.52; Ir(s) 1.94 0.52 -0.86; Ir(s) -2.63 0.98 -0.07; Ir(s) -2.14 -1.64 0.12; Ir(s) 4.27 -0.32 0.04; Ir(s) 2.47 -2.15 -0.84; Ir(s) 4.83 -3.01 -0.07; C(l) -1.15 -4.53 1.80; O(l) -4.71 -3.77 2.27; C(l) 2.33 -5.09 1.05"}}, "notes": ["On the clean face, the reactants are still whole on both sides of the saddle, so it only changes how they're bound.", "The two faces' tops are bound in unlike ways, so their difference includes a change of path.", "In RPBE the reactant lies above the free molecule at this structure, so barriers and rates from that state mean little there."], "doubts": ["The barrier to getting through the layer from the gas has no estimate here, and may be what limits this step.", "Some of these results are doubtful; see the notes after them."], "notes_on_the_results": {"doubts": ["Ir(MeCp)(chd)* has a ring that lies on the surface, and holds its Ir by only one carbon, so it's well on the way to splitting.", "Ir(MeCp)(chd)* on the clean face has a ring that lies on the slab, and holds its Ir by only one carbon, so it's well on the way to splitting.", "In rev-vdW-DF2 1 of 4 starts of Ir(MeCp)(chd)* on the clean face didn't stay as they were. The lowest of those became Ir(chd)* + (MeCp)*, 0.50 eV above the given state, which may be short-lived."]}, "run_times": ["a search for a fragment's layers with the learned potential PET-MAD (196 atoms): 5,091 s on 16 vCPUs (AMD EPYC).", "anneals by molecular dynamics, and relaxations with a learned potential, and not DFT (148 atoms): 40 s on one shared H100.", "relaxations with a learned potential, and not DFT (148 atoms): 1 s on one shared H100.", "rev-vdW-DF2 relaxation of a slab in our DFT code, 4 runs (148 atoms): 504 to 1,521 s each on 16 vCPUs (AMD EPYC, Intel Xeon).", "rev-vdW-DF2 single point on a slab in our DFT code, with a search for lower electronic states, 4 runs (148 to 176 atoms): 121 to 1,012 s each on 16 vCPUs (AMD EPYC, Intel Xeon).", "a search for a fragment's poses with the learned potential PET-MAD (148 atoms): 3,500 s on 16 vCPUs (Intel Xeon).", "a search for a step's saddles with the learned potential PET-MAD, 2 runs (148 to 176 atoms): 3,044 to 4,109 s each on 16 vCPUs (AMD EPYC, Intel Xeon).", "a search for a fragment's poses among spectators with the learned potential PET-MAD (176 atoms): 3,000 s on 16 vCPUs (Intel Xeon).", "rev-vdW-DF2 search for a saddle and its ends in our DFT code, with the learned potential PET-MAD choosing the steps (176 atoms): 3,132 s on 16 vCPUs (Intel Xeon).", "r²SCAN+rVV10 single point on a slab in our DFT code, with a search for lower electronic states, 2 runs (148 to 176 atoms): 351 to 468 s each on 16 vCPUs (AMD EPYC, Intel Xeon).", "optB88-vdW single point on a slab in our DFT code, with a search for lower electronic states, 2 runs (148 to 176 atoms): 105 to 110 s each on 16 vCPUs (AMD EPYC).", "RPBE single point on a slab in our DFT code, with a search for lower electronic states, 2 runs (148 to 176 atoms): 102 to 155 s each on 16 vCPUs (Intel Xeon).", "rev-vdW-DF2 force constants of an adsorbate by finite differences in our DFT code, 5 runs (176 atoms): 1,763 to 2,571 s each on 16 vCPUs (AMD EPYC, Intel Xeon)."]}